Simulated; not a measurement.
{"formula": "Cu13TiSb3S16", "space_group": "P-43n", "property": "spin–orbit splittings at the band edges", "method": {"name": "r²SCAN with spin–orbit coupling", "program": "dft", "known_error": "In our tests on 11 semiconductors with no atom heavier than tellurium, r²SCAN's split-off energies were typically 5% under the measured ones (in Carrier and Wei, arXiv:cond-mat/0403409), while its gaps are usually too narrow, and its spin splittings have had only one test against measurement (Sakano et al., arXiv:1205.3005)."}, "notes": ["The bands, and so the gap, were made self-consistent with spin–orbit coupling, with no atom moved.", "The remaining notes are on the crystal's structure and ground state.", "r²SCAN puts Cu's and Ag's filled d levels too high, so such a compound's gap is typically 0.6 to 1.1 eV too narrow, and can close."], "caution": "The crystal's structure or ground state is in some doubt; see the notes after the results.", "values": {"r²SCAN_gap_without_the_coupling_eV": 0.13, "r²SCAN_gap_with_the_coupling_eV": 0.1, "valence_top_at": "Γ", "conduction_bottom_at": "Γ", "valence_split_off_energy_eV": 0.058, "valence_spin_splitting_meV": 0, "valence_spin_splitting_coefficient_α_eV_Å": "under 0.05", "conduction_spin_splitting_meV": 0, "conduction_spin_splitting_coefficient_α_eV_Å": "under 0.05"}, "structure": {"cell": {"a": 10.743}, "sites": [["Cu", "6c", 0.25, 0.5, 0], ["Cu", "8e", 0.2503, 0.2503, 0.2503], ["Cu", "12f", 0.2546, 0, 0], ["Ti", "2a", 0, 0, 0], ["Sb", "6d", 0.25, 0, 0.5], ["S", "8e", 0.1229, 0.1229, 0.1229], ["S", "24i", 0.1207, 0.1324, 0.6299]], "relaxed_in": "r²SCAN", "starting_structure": "a calculated one from the Open Quantum Materials Database"}, "ground_state": {"method": "r²SCAN", "program": "dft", "energy_above_hull_meV_per_atom": 8, "magnetic_order": "none"}, "notes_on_the_results": {"notes": ["Without the coupling, the valence edge at Γ is a threefold level. With it, the edge there is twofold, counting spins, and a fourfold level lies 58 meV lower, which is the split-off energy. The coupling has the reverse of its sign in p orbitals, so papers often give this energy a minus sign.", "Without the coupling, the conduction edge isn't a threefold level that lies clear of the other bands, so it gets no split-off energy.", "Spins at the valence edge: the band's two branches lie within 1 meV of each other. Near Γ they have no splitting that is linear in k, or one with a coefficient under 0.05 eV Å.", "Spins at the conduction edge: the band's two branches lie within 1 meV of each other. Near Γ they have no splitting that is linear in k, or one with a coefficient under 0.05 eV Å.", "The remaining notes are on the crystal's structure and ground state.", "The ground state's band edges weren't searched for again with spin–orbit coupling, so its gap with that may be too wide."]}, "run_times": {"this_property": ["r²SCAN+SOC single point with band energies (66 atoms, 3×3×3 k-mesh, with a search for the band edges over many further k-points): 15 min on 16 vCPUs (Intel Xeon)."]}}